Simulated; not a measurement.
{"series": "on AlN(10-10), with one NH₂ on each top Al and one H on each top N: first AlMe₂Cl monomer binds at N–H and loses Me as CH₄; and in this step the radical R takes a hydrogen from the grafted group's Me", "what_changes": "the radical R", "about": "These values are gathered from the members' own records, and the series may have further members that aren't given here. A pair of members is compared in the methods that have both. The methods disagree on it if two put it in opposite orders, each by more than any stated margin, and it's otherwise too close to tell if one is within that margin. Signs are counted likewise. A percentage is null where the mean size is within the margin. Agreement between methods doesn't show that they're right.", "quantities": [{"quantity": "the barrier from the lowest earlier minimum on the surface to the saddle, in eV", "methods_and_checks": ["Plane-wave PAW DFT on slabs in VASP 6.6.1, with no zero-point terms. A learned potential proposed the structures, r²SCAN+rVV10 converged them, and any other method is a single point on those. This sort of step hasn't been checked against measurements. Where 17 of our saddles' energies from the gas were set against experiments, mostly for small molecules on silicon and metals, r²SCAN+rVV10 was off by 0.38 eV on average (70% of their mean size), and too low in 16. On the same structures the error was 0.30 eV (55%) in rev-vdW-DF2, 0.28 eV (51%) in RPBE. These checks, and any counts of repeated searches, are from calculations in our DFT code, another code. On our DFT code's structures for 81 cases, VASP's barriers and energies differed from that code's by a mean 0.016 eV in r²SCAN+rVV10 (1.4% of their mean size), by 0.009 eV or less in HSE06-D3(BJ) and RPBE (under 1%), and by 0.031 eV in rev-vdW-DF2 (3%). In the 38 quickest of 64 cases that were repeated whole, r²SCAN+rVV10's values differed by a median 0.013 eV (1%). But three of those searches ended with another path or site, and had values up to fourfold, or 1.5 eV, apart. RPBE has no dispersion term, so can put a state that dispersion binds, as it does a large adsorbed molecule, far too high. The methods' agreement is therefore also counted without it."], "members": [{"member": "H", "note": "Its radical was aimed by rule, with no wider search.", "r²SCAN+rVV10": 0.26, "HSE06-D3(BJ)": 0.28, "rev-vdW-DF2": 0.23, "RPBE": 0.11}, {"member": "N", "note": "No path was found."}, {"member": "NH₂", "note": "Its radical was aimed by rule, with no wider search.", "r²SCAN+rVV10": 0.14, "HSE06-D3(BJ)": 0.2, "rev-vdW-DF2": 0.04, "RPBE": 0.15}], "agreement": {"margin": 0.03, "all methods but RPBE": {"on_each_member's_sign": {"agree": 2, "disagree": 0}, "on_each_pair's_order": {"agree": 1, "disagree": 0}}, "all methods": {"on_each_member's_sign": {"agree": 2, "disagree": 0}, "on_each_pair's_order": {"agree": 0, "disagree": 1}}, "HSE06-D3(BJ) against r²SCAN+rVV10": {"on_each_member's_sign": {"agree": 2, "disagree": 0}, "on_each_pair's_order": {"agree": 1, "disagree": 0}, "mean_difference": 0.04, "mean_absolute_difference_as_percent_of_the_mean_size": 20.0, "mean_absolute_difference_in_changes_between_members_as_percent_of_their_mean_size": 33.3}, "rev-vdW-DF2 against r²SCAN+rVV10": {"on_each_member's_sign": {"agree": 2, "disagree": 0}, "on_each_pair's_order": {"agree": 1, "disagree": 0}, "mean_difference": -0.065, "mean_absolute_difference_as_percent_of_the_mean_size": 32.5, "mean_absolute_difference_in_changes_between_members_as_percent_of_their_mean_size": 58.3}, "RPBE against r²SCAN+rVV10": {"on_each_member's_sign": {"agree": 2, "disagree": 0}, "on_each_pair's_order": {"agree": 0, "disagree": 1}, "mean_difference": -0.07, "mean_absolute_difference_as_percent_of_the_mean_size": 40.0, "mean_absolute_difference_in_changes_between_members_as_percent_of_their_mean_size": 133.3}}}, {"quantity": "the largest rise on the whole way from the reactants to the products, any desorption included, in eV", "methods_and_checks": ["Plane-wave PAW DFT on slabs in VASP 6.6.1, with no zero-point terms. A learned potential proposed the structures, r²SCAN+rVV10 converged them, and any other method is a single point on those. This sort of step hasn't been checked against measurements. Where 17 of our saddles' energies from the gas were set against experiments, mostly for small molecules on silicon and metals, r²SCAN+rVV10 was off by 0.38 eV on average (70% of their mean size), and too low in 16. On the same structures the error was 0.30 eV (55%) in rev-vdW-DF2, 0.28 eV (51%) in RPBE. These checks, and any counts of repeated searches, are from calculations in our DFT code, another code. On our DFT code's structures for 81 cases, VASP's barriers and energies differed from that code's by a mean 0.016 eV in r²SCAN+rVV10 (1.4% of their mean size), by 0.009 eV or less in HSE06-D3(BJ) and RPBE (under 1%), and by 0.031 eV in rev-vdW-DF2 (3%). In the 38 quickest of 64 cases that were repeated whole, r²SCAN+rVV10's values differed by a median 0.013 eV (1%). But three of those searches ended with another path or site, and had values up to fourfold, or 1.5 eV, apart. RPBE has no dispersion term, so can put a state that dispersion binds, as it does a large adsorbed molecule, far too high. The methods' agreement is therefore also counted without it."], "members": [{"member": "H", "note": "Its radical was aimed by rule, with no wider search.", "r²SCAN+rVV10": 0.26, "HSE06-D3(BJ)": 0.28, "rev-vdW-DF2": 0.23, "RPBE": 0.21}, {"member": "N", "note": "No path was found."}, {"member": "NH₂", "note": "Its radical was aimed by rule, with no wider search.", "r²SCAN+rVV10": 0.28, "HSE06-D3(BJ)": 0.27, "rev-vdW-DF2": 0.25, "RPBE": 0.15}], "agreement": {"margin": 0.03, "all methods but RPBE": {"on_each_member's_sign": {"agree": 2, "disagree": 0}, "on_each_pair's_order": {"agree": 0, "disagree": 0, "too_close_to_tell": 1}}, "all methods": {"on_each_member's_sign": {"agree": 2, "disagree": 0}, "on_each_pair's_order": {"agree": 0, "disagree": 0, "too_close_to_tell": 1}}, "HSE06-D3(BJ) against r²SCAN+rVV10": {"on_each_member's_sign": {"agree": 2, "disagree": 0}, "on_each_pair's_order": {"agree": 0, "disagree": 0, "too_close_to_tell": 1}, "mean_difference": 0.005, "mean_absolute_difference_as_percent_of_the_mean_size": 5.6, "mean_absolute_difference_in_changes_between_members_as_percent_of_their_mean_size": null}, "rev-vdW-DF2 against r²SCAN+rVV10": {"on_each_member's_sign": {"agree": 2, "disagree": 0}, "on_each_pair's_order": {"agree": 0, "disagree": 0, "too_close_to_tell": 1}, "mean_difference": -0.03, "mean_absolute_difference_as_percent_of_the_mean_size": 11.1, "mean_absolute_difference_in_changes_between_members_as_percent_of_their_mean_size": null}, "RPBE against r²SCAN+rVV10": {"on_each_member's_sign": {"agree": 2, "disagree": 0}, "on_each_pair's_order": {"agree": 0, "disagree": 0, "too_close_to_tell": 1}, "mean_difference": -0.09, "mean_absolute_difference_as_percent_of_the_mean_size": 33.3, "mean_absolute_difference_in_changes_between_members_as_percent_of_their_mean_size": null}}}, {"quantity": "the saddle's energy from the gas, in eV", "methods_and_checks": ["Plane-wave PAW DFT on slabs in VASP 6.6.1, with no zero-point terms. A learned potential proposed the structures, r²SCAN+rVV10 converged them, and any other method is a single point on those. This sort of step hasn't been checked against measurements. Where 17 of our saddles' energies from the gas were set against experiments, mostly for small molecules on silicon and metals, r²SCAN+rVV10 was off by 0.38 eV on average (70% of their mean size), and too low in 16. On the same structures the error was 0.30 eV (55%) in rev-vdW-DF2, 0.28 eV (51%) in RPBE. These checks, and any counts of repeated searches, are from calculations in our DFT code, another code. On our DFT code's structures for 81 cases, VASP's barriers and energies differed from that code's by a mean 0.016 eV in r²SCAN+rVV10 (1.4% of their mean size), by 0.009 eV or less in HSE06-D3(BJ) and RPBE (under 1%), and by 0.031 eV in rev-vdW-DF2 (3%). In the 38 quickest of 64 cases that were repeated whole, r²SCAN+rVV10's values differed by a median 0.013 eV (1%). But three of those searches ended with another path or site, and had values up to fourfold, or 1.5 eV, apart. RPBE has no dispersion term, so can put a state that dispersion binds, as it does a large adsorbed molecule, far too high. The methods' agreement is therefore also counted without it."], "members": [{"member": "H", "note": "Its radical was aimed by rule, with no wider search.", "r²SCAN+rVV10": 0.07, "HSE06-D3(BJ)": 0.24, "rev-vdW-DF2": 0.02, "RPBE": 0.21}, {"member": "N", "note": "No path was found."}, {"member": "NH₂", "note": "Its radical was aimed by rule, with no wider search.", "r²SCAN+rVV10": -0.09, "HSE06-D3(BJ)": 0.0, "rev-vdW-DF2": -0.21, "RPBE": 0.14}], "agreement": {"margin": 0.03, "all methods but RPBE": {"on_each_member's_sign": {"agree": 0, "disagree": 0, "too_close_to_tell": 2}, "on_each_pair's_order": {"agree": 1, "disagree": 0}}, "all methods": {"on_each_member's_sign": {"agree": 0, "disagree": 1, "too_close_to_tell": 1}, "on_each_pair's_order": {"agree": 1, "disagree": 0}}, "HSE06-D3(BJ) against r²SCAN+rVV10": {"on_each_member's_sign": {"agree": 1, "disagree": 0, "too_close_to_tell": 1}, "on_each_pair's_order": {"agree": 1, "disagree": 0}, "mean_difference": 0.13, "mean_absolute_difference_as_percent_of_the_mean_size": 162.5, "mean_absolute_difference_in_changes_between_members_as_percent_of_their_mean_size": 50.0}, "rev-vdW-DF2 against r²SCAN+rVV10": {"on_each_member's_sign": {"agree": 1, "disagree": 0, "too_close_to_tell": 1}, "on_each_pair's_order": {"agree": 1, "disagree": 0}, "mean_difference": -0.085, "mean_absolute_difference_as_percent_of_the_mean_size": 106.2, "mean_absolute_difference_in_changes_between_members_as_percent_of_their_mean_size": 43.7}, "RPBE against r²SCAN+rVV10": {"on_each_member's_sign": {"agree": 1, "disagree": 1}, "on_each_pair's_order": {"agree": 1, "disagree": 0}, "mean_difference": 0.185, "mean_absolute_difference_as_percent_of_the_mean_size": 231.2, "mean_absolute_difference_in_changes_between_members_as_percent_of_their_mean_size": 56.3}}}, {"quantity": "the adsorption energy, in eV", "methods_and_checks": ["Plane-wave PAW DFT on slabs in VASP 6.6.1, with no zero-point terms. A learned potential proposed the structures, r²SCAN+rVV10 converged them, and any other method is a single point on those. This sort of step hasn't been checked against measurements. Where 17 of our saddles' energies from the gas were set against experiments, mostly for small molecules on silicon and metals, r²SCAN+rVV10 was off by 0.38 eV on average (70% of their mean size), and too low in 16. On the same structures the error was 0.30 eV (55%) in rev-vdW-DF2, 0.28 eV (51%) in RPBE. These checks, and any counts of repeated searches, are from calculations in our DFT code, another code. On our DFT code's structures for 81 cases, VASP's barriers and energies differed from that code's by a mean 0.016 eV in r²SCAN+rVV10 (1.4% of their mean size), by 0.009 eV or less in HSE06-D3(BJ) and RPBE (under 1%), and by 0.031 eV in rev-vdW-DF2 (3%). In the 38 quickest of 64 cases that were repeated whole, r²SCAN+rVV10's values differed by a median 0.013 eV (1%). But three of those searches ended with another path or site, and had values up to fourfold, or 1.5 eV, apart. RPBE has no dispersion term, so can put a state that dispersion binds, as it does a large adsorbed molecule, far too high. The methods' agreement is therefore also counted without it."], "members": [{"member": "H", "note": "Its radical was aimed by rule, with no wider search.", "r²SCAN+rVV10": -0.19, "HSE06-D3(BJ)": -0.04, "rev-vdW-DF2": -0.21, "RPBE": 0.1}, {"member": "NH₂", "note": "Its radical was aimed by rule, with no wider search.", "r²SCAN+rVV10": -0.23, "HSE06-D3(BJ)": -0.21, "rev-vdW-DF2": -0.25, "RPBE": -0.01}], "agreement": {"margin": 0.03, "all methods but RPBE": {"on_each_member's_sign": {"agree": 2, "disagree": 0}, "on_each_pair's_order": {"agree": 1, "disagree": 0}}, "all methods": {"on_each_member's_sign": {"agree": 0, "disagree": 1, "too_close_to_tell": 1}, "on_each_pair's_order": {"agree": 1, "disagree": 0}}, "HSE06-D3(BJ) against r²SCAN+rVV10": {"on_each_member's_sign": {"agree": 2, "disagree": 0}, "on_each_pair's_order": {"agree": 1, "disagree": 0}, "mean_difference": 0.085, "mean_absolute_difference_as_percent_of_the_mean_size": 40.5, "mean_absolute_difference_in_changes_between_members_as_percent_of_their_mean_size": 325.0}, "rev-vdW-DF2 against r²SCAN+rVV10": {"on_each_member's_sign": {"agree": 2, "disagree": 0}, "on_each_pair's_order": {"agree": 1, "disagree": 0}, "mean_difference": -0.02, "mean_absolute_difference_as_percent_of_the_mean_size": 9.5, "mean_absolute_difference_in_changes_between_members_as_percent_of_their_mean_size": 0.0}, "RPBE against r²SCAN+rVV10": {"on_each_member's_sign": {"agree": 0, "disagree": 1, "too_close_to_tell": 1}, "on_each_pair's_order": {"agree": 1, "disagree": 0}, "mean_difference": 0.255, "mean_absolute_difference_as_percent_of_the_mean_size": 121.4, "mean_absolute_difference_in_changes_between_members_as_percent_of_their_mean_size": 175.0}}}, {"quantity": "the reaction energy, in eV", "methods_and_checks": ["Plane-wave PAW DFT on slabs in VASP 6.6.1, with no zero-point terms. A learned potential proposed the structures, r²SCAN+rVV10 converged them, and any other method is a single point on those. This sort of step hasn't been checked against measurements. Where 17 of our saddles' energies from the gas were set against experiments, mostly for small molecules on silicon and metals, r²SCAN+rVV10 was off by 0.38 eV on average (70% of their mean size), and too low in 16. On the same structures the error was 0.30 eV (55%) in rev-vdW-DF2, 0.28 eV (51%) in RPBE. These checks, and any counts of repeated searches, are from calculations in our DFT code, another code. On our DFT code's structures for 81 cases, VASP's barriers and energies differed from that code's by a mean 0.016 eV in r²SCAN+rVV10 (1.4% of their mean size), by 0.009 eV or less in HSE06-D3(BJ) and RPBE (under 1%), and by 0.031 eV in rev-vdW-DF2 (3%). In the 38 quickest of 64 cases that were repeated whole, r²SCAN+rVV10's values differed by a median 0.013 eV (1%). But three of those searches ended with another path or site, and had values up to fourfold, or 1.5 eV, apart. RPBE has no dispersion term, so can put a state that dispersion binds, as it does a large adsorbed molecule, far too high. The methods' agreement is therefore also counted without it."], "members": [{"member": "H", "note": "Its radical was aimed by rule, with no wider search.", "r²SCAN+rVV10": -0.28, "HSE06-D3(BJ)": -0.09, "rev-vdW-DF2": -0.3, "RPBE": -0.27}, {"member": "N", "r²SCAN+rVV10": 0.72, "HSE06-D3(BJ)": 0.74, "rev-vdW-DF2": 0.71, "RPBE": 0.53}, {"member": "NH₂", "note": "Its radical was aimed by rule, with no wider search.", "r²SCAN+rVV10": -0.47, "HSE06-D3(BJ)": -0.47, "rev-vdW-DF2": -0.52, "RPBE": -0.5}], "agreement": {"margin": 0.03, "all methods but RPBE": {"on_each_member's_sign": {"agree": 3, "disagree": 0}, "on_each_pair's_order": {"agree": 3, "disagree": 0}}, "all methods": {"on_each_member's_sign": {"agree": 3, "disagree": 0}, "on_each_pair's_order": {"agree": 3, "disagree": 0}}, "HSE06-D3(BJ) against r²SCAN+rVV10": {"on_each_member's_sign": {"agree": 3, "disagree": 0}, "on_each_pair's_order": {"agree": 3, "disagree": 0}, "mean_difference": 0.07, "mean_absolute_difference_as_percent_of_the_mean_size": 14.3, "mean_absolute_difference_in_changes_between_members_as_percent_of_their_mean_size": 16.0}, "rev-vdW-DF2 against r²SCAN+rVV10": {"on_each_member's_sign": {"agree": 3, "disagree": 0}, "on_each_pair's_order": {"agree": 3, "disagree": 0}, "mean_difference": -0.0267, "mean_absolute_difference_as_percent_of_the_mean_size": 5.4, "mean_absolute_difference_in_changes_between_members_as_percent_of_their_mean_size": 3.4}, "RPBE against r²SCAN+rVV10": {"on_each_member's_sign": {"agree": 3, "disagree": 0}, "on_each_pair's_order": {"agree": 3, "disagree": 0}, "mean_difference": -0.07, "mean_absolute_difference_as_percent_of_the_mean_size": 15.6, "mean_absolute_difference_in_changes_between_members_as_percent_of_their_mean_size": 16.8}}}]}